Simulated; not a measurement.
{"formula": "C10H18Cl4N4O2W", "space_group": "C2/c", "property": "magnetic ground state among collinear orders", "method": {"name": "r²SCAN+rVV10", "program": "dft", "known_error": "On insulators without a U in our tests, it told rightly whether a magnet has a net moment or is an antiferromagnet in 124 of 135, missed measured ordered moments by 0.4 μB on average, and gave an order to 9 of 22 that really have none. Its competing phases and elements may have used any of our builds. Put on one zero, their energies agreed within 0.13 meV per atom in nine of ten, but about one magnetic run in fifty ended in another state."}, "notes": ["The moments are spins alone, and a site's is that within a sphere whose radius is about 0.4 of its atom's shortest bond.", "The values with spin–orbit coupling rest on a further run, with no atom moved and the spins started along c. All the others leave it out.", "Without a U, the gap in r²SCAN+rVV10 of a compound with moments on an open d shell can be several times too narrow.", "The magnetic orders were compared without spin–orbit coupling, which is strong on W, and can change which is lowest."], "caution": "Some of these results are doubtful; see the notes after them.", "values": {"magnetic_order": "antiferromagnetic", "kind_of_order_is_decided_in_this_method": true, "net_moment_μB_per_formula_unit": 0.0, "site_moments_μB": {"W": [0.94, -0.94]}, "with_spin_orbit": {"sizes_of_spin_moments_μB": {"W": 0.92}}, "without_it_on_the_same_k_points": {"sizes_of_spin_moments_μB": {"W": 0.94}}, "list_of_orders": [{"order": "the ground state's order (spins opposed in all of the W–W pairs at 8.07 Å and none at 8.75 Å)", "energy_meV_per_magnetic_atom": -2.9}, {"order": "spins opposed in all of the W–W pairs at 8.07 Å and half at 8.75 Å", "energy_meV_per_magnetic_atom": -2.8}, {"order": "spins opposed in all of the W–W pairs at 8.07 Å and all at 8.75 Å", "energy_meV_per_magnetic_atom": -2.7}, {"order": "parallel spins", "energy_meV_per_magnetic_atom": 0}]}, "structure": {"cell": {"a": 13.873, "b": 8.251, "c": 15.434, "beta": 101.96}, "sites": [["N", "8f", 0.1125, 0.0973, 0.1117], ["N", "8f", 0.1617, 0.0708, 0.0463], ["H", "8f", 0.0051, 0.4593, 0.3503], ["H", "8f", 0.0158, 0.032, 0.6747], ["H", "8f", 0.0446, 0.2719, 0.559], ["H", "8f", 0.0791, 0.424, 0.7271], ["H", "8f", 0.1166, 0.2053, 0.146], ["H", "8f", 0.154, 0.3616, 0.366], ["H", "8f", 0.1713, 0.1309, 0.4659], ["H", "8f", 0.2276, 0.4389, 0.2936], ["H", "8f", 0.2193, 0.2257, 0.309], ["W", "4c", 0.25, 0.25, 0], ["C", "8f", 0.0351, 0.4645, 0.2184], ["C", "8f", 0.0606, 0.0334, 0.6255], ["C", "8f", 0.0763, 0.1525, 0.5668], ["C", "8f", 0.14, 0.0821, 0.5186], ["C", "8f", 0.179, 0.3398, 0.3043], ["O", "8f", 0.0981, 0.3261, 0.2312], ["Cl", "8f", 0.1327, 0.4484, 0.0145], ["Cl", "8f", 0.169, 0.1983, 0.8528]], "relaxed_in": "r²SCAN+rVV10", "starting_structure": "a measured one from the Crystallography Open Database"}, "ground_state": {"method": "r²SCAN+rVV10", "program": "dft", "energy_above_hull_meV_per_atom": 307}, "notes_on_the_results": {"notes": ["By their coarse meshes of k-points, the list's energies can be several meV off.", "Spins are opposed in all of the W–W pairs at 8.07 Å and in none at 8.25 Å. The spins form alternating (100) layers, 6.8 Å apart. With its spins parallel, the net moment is 2.00 μB per formula unit, which counts the spin outside the spheres too.", "This is the lowest state found from seven collinear starts. The list's distances and energies, per W, are from rougher runs with fewer k-points, on the structure relaxed from parallel spins. With the two compared states relaxed and with the full k-points, this state lies 2.9 meV per W below parallel spins. The list leaves out further states, from +0.1 up."]}}